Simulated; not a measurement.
{"formula": "K3GaBi2", "space_group": "Ibam", "property": "refractive index and optical absorption", "method": {"name": "r²SCAN with spin–orbit coupling, by independent particles, with the shift that would give HSE06's gap without the coupling, and without excitons, local fields or phonons", "program": "dft"}, "notes": ["Optical spectrum by independent particles, in the DFT code with r²SCAN and spin–orbit coupling, on the structure that r²SCAN+rVV10 relaxed, without excitons, local fields or phonons. Each transition is smeared by 0.1 eV, which limits how well an onset is placed.", "The remaining notes are on the crystal's structure and ground state.", "The ground state's two gaps alone don't show whether spin–orbit coupling has inverted the bands.", "Without spin–orbit coupling, the gap in r²SCAN+rVV10 of a compound of Pb, Bi or Po can be far wider than the real one, as it is in PbTe and Bi₂Te₃.", "With spin–orbit coupling a gap in r²SCAN+rVV10 is usually too narrow, unless the bands are inverted, so it needn't be nearer the real one than the gap without."], "caution": "Some of these results are doubtful; see the notes after them.", "structure": {"cell": {"a": 8.753, "b": 14.612, "c": 7.405}, "sites": [["K", "4a", 0, 0, 0.25], ["K", "8j", 0.1847, 0.3269, 0], ["Ga", "4b", 0.5, 0, 0.25], ["Bi", "8j", 0.1888, 0.5929, 0]], "relaxed_in": "r²SCAN+rVV10", "starting_structure": "a calculated one from the Open Quantum Materials Database"}, "values": {"refractive_index_at_589_nm": null, "onset_of_direct_absorption_at_1_per_μm_eV": null}, "ground_state": {"method": "r²SCAN+rVV10", "program": "dft", "energy_above_hull_meV_per_atom": 21, "magnetic_order": "none"}, "notes_on_the_results": {"notes": ["Since the unshifted direct gap with the coupling is so narrow, none of the figures in these notes is given as a value.", "Every transition is moved up by 0.08 eV, which without the coupling would make the least direct gap 0.60 eV, as in HSE06. The coupling narrows r²SCAN's least direct gap by 0.41 eV, to 0.11 eV, which the shift makes 0.19 eV. The band gap is taken as 0.19 eV too, since the change in r²SCAN's would leave the one in HSE06 at 0.20 eV, above that direct gap.", "Averaged over polarisations, absorption reaches 1 per μm (10⁴ cm⁻¹) at 0.19 eV, which is at the band gap of 0.19 eV, and 10 per μm at 1.04 eV. At 589 nm (2.10 eV) it is 28 per μm.", "All polarisations reach 1 per μm together, at 0.19 eV.", "Up to 7 eV, the mean ε₂, smoothed by 0.1 eV, has peaks of 8.5 at 1.2 eV and 10 at 3.0 eV.", "With the ions held, the mean permittivity is 18.87 in the static limit, for a long-wave index of 4.34 and a birefringence of 0.948. At 589 nm the mean refractive index is 2.94 (2.89 along a, 2.53 along b and 3.36 along c), with a birefringence of 0.825. That photon's energy lies above the direct gap, so the index there is the real part of a complex one, and can change fast with the wavelength. The mean index rises by 0.1086 from 656 to 486 nm, for an Abbe number of 17.8, which doesn't count, since the crystal absorbs at or near those wavelengths.", "Sunlight (AM1.5G) offers 69.0 mA/cm² above the band gap of 0.19 eV, of which a film 500 nm thick on a mirror, with no reflection at its front, absorbs 67.2. With only the radiative loss of a perfect absorber with that gap, the film's efficiency would be 1.3%.", "Without the coupling, by the same functional and shift, absorption would reach 1 per μm at 0.77 eV, which is 0.19 eV above its band gap of 0.58 eV; the spread between polarisations would be 0.11 eV; at 589 nm the absorption would be 30 per μm and the index 3.24; the film's efficiency would be 16.7%.", "With the coupling the unshifted direct gap is under 0.15 eV. In this sum one k-point at so narrow a gap stands for its whole cell of the mesh, or is missed, so the absorption near the edge and the permittivity can be out several times over."], "on_the_method": {"known_error": "Our tests don't cover a spectrum that fails its checks."}}, "run_times": {"this_property": ["r²SCAN single point, 2 runs (12 atoms): 13 s (3×3×3 k-mesh) and 21 s (75 k-points) on 4 vCPUs (Intel Xeon).", "r²SCAN single point with band energies (12 atoms, 72 k-points, bands at 66 k-points): 17 s on 16 vCPUs (Intel Xeon).", "r²SCAN single point with band energies, 2 runs (12 atoms, 72 k-points): 23 s (bands at 12 k-points) and 23 s (bands at 10 k-points) on 4 vCPUs (Intel Xeon).", "HSE06 single point with band energies (12 atoms, 32 k-points, bands at 6 k-points): 49 s on 16 vCPUs (Intel Xeon).", "r²SCAN+SOC single point with band energies (12 atoms, 32 k-points, with a search for the band edges over many further k-points): 25 s on 16 vCPUs (Intel Xeon).", "r²SCAN+SOC ground state and band symmetries (12 atoms, 4×4×4 k-mesh): 2.6 min on 16 vCPUs (Intel Xeon).", "r²SCAN+SOC single point with independent-particle optics (12 atoms, 135 k-points, 1,080-point k-mesh for the optics, 300 bands): 14 min on 16 vCPUs (Intel Xeon).", "r²SCAN single point with independent-particle optics (12 atoms, 135 k-points, 1,080-point k-mesh for the optics, 150 bands): 37 s on 16 vCPUs (AMD EPYC).", "r²SCAN single point with independent-particle optics (12 atoms, 72 k-points, 36-point k-mesh for the optics, 150 bands, k·p interpolation between the k-points): 88 s on 4 vCPUs (Intel Xeon).", "Together these used 5.3 vCPU-hours."]}}